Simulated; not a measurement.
{"formula": "Y2FePt9", "space_group": "P4/mmm", "property": "relaxed structure and formation energy", "method": {"name": "r²SCAN", "program": "our DFT code", "known_error": "On magnetic metals in our tests, it missed measured formation enthalpies by 0.08 eV per atom and volumes by 2% on average. Its competing phases and elements may have used any of our builds. Put on one zero, their energies agreed within 0.13 meV per atom in nine of ten, but about one magnetic run in fifty ended in another state."}, "notes": ["A learned potential took the relaxation's first steps, and DFT finished it. No distortion of lower symmetry was looked for, except any that an order of spins or orbitals brings, so the crystal may be unstable against one.", "The values with spin–orbit coupling rest on a further run, with no atom moved and the spins started along c. All the others leave it out. In our tests on six compounds, our DFT code and VASP differed by 0.01 eV per atom on average in the coupling's effect on the formation energy.", "The hull is built from a list of measured and predicted phases of these elements, in the same method. Most of those were relaxed by a learned potential and then loosely by DFT, which in a few left the potential's cell as it was.", "In our tests the cohesive energies of 22 transition metals missed by 0.4 eV per atom on average, and a compound carries its elements' errors in proportion.", "The states at the Fermi level are averaged over about 0.1 eV.", "A label such as Pt1 counts that element's sites, in the structure's order.", "The formation energy is relative to hcp Y (ferromagnetic in r²SCAN, unlike the real metal; the moments lower that metal by about 40 meV per Y atom), ferromagnetic bcc Fe and fcc Pt.", "Our list of phases has no other structure of this formula, so none was compared.", "r²SCAN puts the magnetic metals Cr, Fe and Co too low in energy beside many of their compounds, so one that has been made can seem unstable, most of all where that element is among its competing phases. In our tests, the formation energies of CoSb, Co₂P, Zr₂Co, HfCo₂, FeGe, FeSi and Cr₃Si lay about 0.1 to 0.2 eV per atom above measured ones, but those of Pt's alloys with Cr or Fe (CrPt₃, FePt, FePt₃ and Fe₃Pt) lay about as far below.", "r²SCAN can give a metal moments that are too large, or that the real one lacks, and can choose the wrong order."], "values": {"formation_energy_eV_per_atom": -0.787, "energy_above_hull_meV_per_atom": 17, "cohesive_energy_eV_per_atom": 6.12, "band_gap_eV": 0.0, "states_at_fermi_level_per_eV_per_atom": 0.61, "unenhanced_sommerfeld_coefficient_mJ_per_K2_per_mol_of_atoms": 1.45, "density_g_per_cm3": 16.81, "volume_Å3_per_atom": 16.38, "magnetic_order": "ferromagnetic", "kind_of_order_is_decided_in_this_method": true, "net_moment_μB_per_formula_unit": 5.14, "formation_energy_with_spin_orbit_eV_per_atom": -0.75, "band_gap_with_spin_orbit_eV": 0.0, "states_at_fermi_level_with_spin_orbit_per_eV_per_atom": 0.64, "dimensions_of_bonding": 3, "is_polar": false, "nearest_neighbours_Å": {"Fe–Pt": 2.72, "Pt–Pt": 2.72, "Y–Pt": 2.86}, "neighbours": {"Y": "12 Pt (4 at 2.86, 4 at 2.89 and 4 at 2.93 Å) [cuboctahedron]", "Fe": "12 Pt (8 at 2.72 and 4 at 2.86 Å) [cuboctahedron]", "Pt1": "8 Pt at 2.72 Å and 4 Fe at 2.86 Å [cuboctahedron]", "Pt2": "8 Pt (4 at 2.86 and 4 at 2.91 Å) and 4 Y at 2.89 Å [cuboctahedron]", "Pt3": "4 Y at 2.86 Å and 8 Pt (4 at 2.91 and 4 at 2.92 Å) [cuboctahedron]", "Pt4": "2 Fe at 2.72 Å, 8 Pt (2 at 2.72, 4 at 2.86 and 2 at 2.92 Å) and 2 Y at 2.93 Å [cuboctahedron]"}, "shortest_distances_of_other_pairs_Å": {"Y–Fe": 3.94}, "lowest_mixture_of_other_formulas": [{"formula": "YPt3", "space_group": "Pm-3m", "share_of_atoms": 0.667, "formation_energy_eV_per_atom": -1.057, "structure_is_from": "the Materials Project"}, {"formula": "FePt3", "space_group": "Pm-3m", "share_of_atoms": 0.333, "formation_energy_eV_per_atom": -0.297, "structure_is_from": "the Materials Project"}], "energy_above_that_mixture_meV_per_atom": 17}, "structure": {"cell": {"a": 4.042, "c": 12.03}, "sites": [["Y", "2g", 0, 0, 0.3278], ["Fe", "1a", 0, 0, 0], ["Pt", "1c", 0.5, 0.5, 0], ["Pt", "2e", 0, 0.5, 0.5], ["Pt", "2h", 0.5, 0.5, 0.3263], ["Pt", "4i", 0, 0.5, 0.1515]], "relaxed_in": "r²SCAN", "before_relaxation": {"source": "a calculated one from the Alexandria database", "space_group": "P4/mmm", "cell": {"a": 4.074, "c": 12.119}, "sites": [["Y", "2g", 0, 0, 0.328], ["Fe", "1a", 0, 0, 0], ["Pt", "1c", 0.5, 0.5, 0], ["Pt", "2e", 0, 0.5, 0.5], ["Pt", "2h", 0.5, 0.5, 0.3264], ["Pt", "4i", 0, 0.5, 0.1516]]}}, "run_times": {"relaxation_and_ground_state": ["The learned potential PET-OMat, first guess at the structure, which DFT may not use (12 atoms): 8 s on 4 vCPUs (Intel Xeon).", "Our DFT code, r²SCAN single point, 5 runs (12 atoms): from 11 s (50 k-points, spin-polarised) to 20 s (144 k-points, spin-polarised, light settings) on 4 vCPUs (AMD EPYC), summing to 74 s.", "Our DFT code, r²SCAN single point, 9 runs (spin-polarised): from 9 s (24 atoms, 72 k-points, light settings) to 37 s (24 atoms, 242 k-points) on 16 vCPUs (AMD EPYC), summing to 2.9 min.", "Our DFT code, r²SCAN relaxation (12 atoms, 243 k-points, spin-polarised, 4 steps): 14 s on 16 vCPUs (AMD EPYC).", "Our DFT code, r²SCAN single point with band energies (12 atoms, 484 k-points, bands at 115 k-points, spin-polarised): 18 s on 16 vCPUs (AMD EPYC).", "Our DFT code, r²SCAN single point with density of states (12 atoms, 147 k-points, 1,176-point k-mesh for the density of states, spin-polarised): 24 s on 16 vCPUs (AMD EPYC).", "Our DFT code, r²SCAN+SOC single point with density of states (12 atoms, 147 k-points, 1,176-point k-mesh for the density of states): 53 s on 16 vCPUs (AMD EPYC).", "Together these used 81 vCPU-minutes."]}}